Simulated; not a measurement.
{"formula": "In7Br9", "space_group": "Pa-3", "property": "orbital make-up of the electronic states", "method": {"name": "r²SCAN+rVV10, with Löwdin's projections of the states", "program": "our DFT code", "known_error": "In our tests on 61 crystals, our DFT code and VASP agreed within 0.05 eV on a centre and 1 point on a share nine times in ten, but another choice of orbitals often changes a share by 10 to 60% of itself, and typically moves a centre by 0.1 eV, or by 0.3 for an early metal's d and 0.7 for a metal's p."}, "notes": ["Our DFT code projects the states on free atoms' orbitals, made orthogonal by Löwdin's method, and our own script averages over energy, so counts and shares are approximate.", "A shell's centre is the mean energy of the middle 80% of its filled states, over all its element's atoms, and its marks are the means around their 10% and 90% points. Its count includes its share of the bonds, so a formally empty shell has one too.", "Energies are from the valence-band top, and states are counted down to −17 eV. A shell may have gaps between its marks, so its centre is a mean and needn't be a level. Weight in a distant band can pull a mark far out, and the centre too.", "The shares of the highest filled and the lowest empty state are means over any states that are degenerate with them. Those within 0.3 eV can differ, since a flatter band nearby can outweigh that state.", "The rest of the states lies in shells that aren't named, such as most elements' outer s, or in no orbital, as between the atoms.", "These states are calculated without spin–orbit coupling, which would split Br 4p and In 5p.", "The remaining notes are on the crystal's structure and ground state.", "The gap of a halide in r²SCAN+rVV10 is typically 25 to 35% too narrow, by our tests."], "values": {"filled_shells": {"In 5s": {"electrons_per_atom": 1.7, "centre_eV": -2.7, "lower_mark_eV": -5.5, "upper_mark_eV": -0.3}, "In 5p": {"electrons_per_atom": 1.0, "centre_eV": null, "lower_mark_eV": null, "upper_mark_eV": -1.3}, "Br 4p": {"electrons_per_atom": 5.3, "centre_eV": -2.67, "lower_mark_eV": -4.5, "upper_mark_eV": -1.1}}, "shares_within_0.3_eV_of_the_valence_band_top_percent": {"In 5s": 50, "Br 4p": 44, "In 5p": 5, "the rest": 1}, "shares_within_0.3_eV_of_the_conduction_band_bottom_percent": {"In 5s": 43, "Br 4p": 32, "In 5p": 19, "the rest": 7}, "shares_of_the_highest_filled_state_percent": {"In 5s": 52, "Br 4p": 44, "In 5p": 3, "the rest": 1}, "shares_of_the_lowest_empty_state_percent": {"In 5s": 43, "Br 4p": 29, "In 5p": 22, "the rest": 7}}, "structure": {"cell": {"a": 12.559}, "sites": [["In", "4a", 0, 0, 0], ["In", "24d", 0.0699, 0.1746, 0.6822], ["Br", "4b", 0.5, 0.5, 0.5], ["Br", "8c", 0.3295, 0.3295, 0.3295], ["Br", "24d", 0.0475, 0.5531, 0.2978]], "relaxed_in": "r²SCAN+rVV10", "starting_structure": "a calculated one from the Materials Project"}, "ground_state": {"method": "r²SCAN+rVV10", "program": "our DFT code", "energy_above_hull_meV_per_atom": 0, "magnetic_order": "none"}, "notes_on_the_results": {"notes": ["Part of In 5p lies far down, among the s bands, which pull its lower mark down to −15.0 eV, and can pull its centre too, which comes out at −5.05 eV, so neither is given as a value."]}, "run_times": {"this_property": ["Our DFT code, r²SCAN+rVV10 single point with density of states (64 atoms, 3×3×3 k-mesh, 5×5×5 k-mesh for the density of states): 4.3 min on 16 vCPUs (Intel Xeon)."]}}